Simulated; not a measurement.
{"formula": "TlSbF6", "space_group": "R-3m", "property": "Seebeck coefficient against doping and temperature", "of": {"carriers": "electrons"}, "method": {"name": "Boltzmann equation at a constant relaxation time, on r²SCAN's bands with spin–orbit coupling", "program": "The DFT code and BoltzTraP2 26.3.1", "known_error": "In our only tests with gaps over 1 eV in r²SCAN, on three oxides and TiCoSb, whose gaps reach 2.2 eV, it fell short of all 14 measured coefficients, typically by a third."}, "notes": ["BoltzTraP2 interpolated the bands from 173 k-points that symmetry leaves distinct, and misses further points near the edges by about 1 meV.", "Each mass is that of one parabolic band with as many electrons and the same conductivity or Seebeck coefficient.", "The values without an axis are for grains of all orientations side by side.", "While one sign of carrier conducts, the coefficient depends on how the relaxation time changes with energy, and not on its length. The second set of values has scattering in proportion to the density of states, which in doped crystals missed measurements by more, nearly always falling short, and sometimes had the wrong sign.", "The highest power factor is sought among the dopings of 10¹⁷ to 10²¹ per cm³ that give the coefficient the carriers' own sign, and leave the Fermi level within 0.5 eV of the gap.", "Doping only moves the Fermi level in the static crystal's bands, which is crude at 10²¹ per cm³. Phonon drag and polarons are left out, and whether the crystal can be so doped or so heated isn't calculated.", "The remaining notes are on the crystal's structure and ground state.", "A real form can lie above another if it is made at high pressure or temperature. DFT can also misrank two forms, as r²SCAN puts rutile above anatase, and hcp Co above bcc.", "Without spin–orbit coupling, the gap in r²SCAN of a halide of Tl or Pb is typically about 10% too narrow."], "caution": "The crystal's structure or ground state is in some doubt; see the notes after the results.", "structure": {"cell": {"a": 7.754, "c": 7.717}, "sites": [["Tl", "3a", 0, 0, 0], ["Sb", "3b", 0, 0, 0.5], ["F", "18h", 0.114, 0.886, 0.6451]], "relaxed_in": "r²SCAN", "starting_structure": "a calculated one from the Materials Project"}, "values": {"net_doping_per_cm3": [1e+18, 1e+19, 1e+20, 1e+21], "seebeck_coefficient_microvolt_per_K": {"300 K": [-580, -383, -195, -61], "600 K": [-674, -476, -281, -112], "900 K": [-727, -528, -332, -149]}, "seebeck_coefficient_with_scattering_by_density_of_states_microvolt_per_K": {"300 K": [-526, -329, -147, -24], "600 K": [-614, -416, -222, -56], "900 K": [-665, -467, -271, -91]}, "seebeck_coefficient_by_axis_microvolt_per_K": {"a": {"300 K": [-581, -383, -195, -62], "600 K": [-675, -477, -282, -115], "900 K": [-729, -530, -334, -152]}, "c": {"300 K": [-580, -382, -194, -58], "600 K": [-670, -472, -277, -106], "900 K": [-721, -522, -326, -142]}}, "conductivity_over_relaxation_time_1e18_per_ohm_m_s": {"300 K": [0.029, 0.29, 2.9, 25], "600 K": [0.026, 0.26, 2.6, 22], "900 K": [0.023, 0.23, 2.2, 19]}, "conductivity_over_relaxation_time_by_axis_1e18_per_ohm_m_s": {"a": {"300 K": [0.033, 0.33, 3.2, 28], "600 K": [0.03, 0.3, 2.9, 25], "900 K": [0.026, 0.26, 2.5, 22]}, "c": {"300 K": [0.022, 0.22, 2.2, 18], "600 K": [0.02, 0.2, 1.9, 16], "900 K": [0.017, 0.16, 1.6, 14]}}, "fermi_level_above_the_conduction_band_bottom_eV": {"300 K": [-0.11, -0.05, 0.02, 0.16], "600 K": [-0.28, -0.16, -0.03, 0.14], "900 K": [-0.47, -0.29, -0.11, 0.11]}, "conductivity_mass_in_electron_masses": {"300 K": [0.96, 0.96, 0.98, 1.1], "600 K": [1.1, 1.1, 1.1, 1.3], "900 K": [1.2, 1.2, 1.3, 1.4]}, "seebeck_mass_in_electron_masses": {"300 K": [2.0, 2.0, 2.0, 2.1], "600 K": [2.0, 2.0, 2.0, 2.1], "900 K": [2.0, 2.0, 2.0, 2.0]}, "highest_power_factor_over_relaxation_time_1e10_W_per_m_K2_s": {"300 K": 12, "600 K": 30, "900 K": 44}, "doping_at_that_power_factor_per_cm3": {"300 K": 2e+20, "600 K": 6e+20, "900 K": 8e+20}, "seebeck_coefficient_at_that_power_factor_microvolt_per_K": {"300 K": -138, "600 K": -149, "900 K": -166}, "gap_of_these_bands_eV": 4.86}, "ground_state": {"method": "r²SCAN", "program": "dft", "energy_above_hull_meV_per_atom": 6, "magnetic_order": "none"}, "notes_on_the_results": {"notes": ["The bands have a gap of 4.86 eV, against a gap of 4.92 eV without spin–orbit coupling.", "Within 0.3 eV of their bottom, the conduction bands have minima at the zone-boundary point k = (0.5, 0, 0.5) (3 valleys). Here k is in the reciprocal axes of the conventional cell. Valleys with a barrier of under 15 meV between them count as one.", "The remaining notes are on the crystal's structure and ground state.", "The crystal lies 6 meV per atom above another structure of this formula, one built by analogy with a form of TlAsF₆, in space group R-3."]}, "run_times": {"this_property": ["r²SCAN+SOC single point with band energies, 2 runs (8 atoms, 80 k-points): 10 s (bands at 44 k-points) and 10 s (bands at 169 k-points) on 16 vCPUs (AMD EPYC).", "BoltzTraP2, band interpolation and Boltzmann transport (8 atoms, 2 bands, 173 irreducible k-points): 4 s on 4 vCPUs (AMD EPYC).", "BoltzTraP2, band interpolation and search for valleys (8 atoms, 2 bands, 173 irreducible k-points): 3 s on 4 vCPUs (AMD EPYC).", "Together these used 5.8 vCPU-minutes."]}}